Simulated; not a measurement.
{"material": "amorphous Ca₀.₇Y₀.₃O₀.₈₄N₀.₂₁ on GaN", "family": "amorphous insulators on GaN and silicon carbide", "design": {"channel": "GaN", "host": "Ca", "guest": "Y", "share": 0.3, "nitrogen": 0.2}, "what": "one periodic stack of amorphous Ca₀.₇Y₀.₃O₀.₈₄N₀.₂₁ and GaN(0001), with two interfaces", "formula": "Ca39Ga120Y17H18N133O54", "method": "Quenched from the melt with the learned potential PET-MAD, and partly relaxed in r²SCAN with the channel's inner planes held. The barriers use this stack's line-up, HSE06 edges for the channel, and dielectric-dependent PBE0 edges for the vibrating glass. The channel is two mirrored halves, whose backs are capped with hydrogen and face each other across a gap.", "check_against_measurements": {"summary": "Barriers for holes were compared with 18 photoemission values from three groups, mostly of simple oxides on GaN. A change of insulator within one group's values was 0.63 eV off, against 1.03 eV for predicting no change, but among the metal oxides alone it was hardly better than predicting no change. Barriers for electrons failed the same check (1.6 eV off, no better than no change), and oxynitrides, the interface's own dipole and the other properties are unchecked.", "properties": {"barrier for holes": {"bar": "missed, with an error in a change of 0.63 eV, where 0.5 was allowed and predicting no change gives 1.03", "least_change_taken_as_resolved": "0.65 eV"}}, "failed": {"barrier for electrons": "an error in a change of 1.63 eV, against a bar of 0.50 and 1.60 for predicting no change"}}, "known_limit": "Against 12 measured cases on GaN and SiC, ten of this method's conduction edges were within about 0.8 eV, as often high as low. MgO's was about 3 eV too low, and that of an oxide of Al and Ti 1.5 eV too high. So a change in the barrier for electrons between insulators was no better than predicting none.", "caveats": ["By our own rule, a cell is partly crystallised if its cations' strongest Bragg peak is over half a perfect crystal's. Glassy ones have 0.15 to 0.4 of it, and some lie between.", "The hybrid's gaps of these glasses can miss those of real films by about 2 eV either way. Silica's is 9.9 eV against a measured 8.9 (Afanas'ev and Stesmans, 2000), and MgO's barriers on GaN are 2.3 eV for holes and 0.1 for electrons, against a measured 1.2 and 2.8 (Supardan and colleagues, 2019)."], "quench_ps": 13.8, "partly_crystallised": false, "strongest_bragg_peak_of_the_cations": 0.381, "barriers_ev": {"electrons": 0.464, "holes": -0.662}, "r2scan_gap_at_one_k_point_ev": 0.059, "largest_force_left_ev_angstrom": 0.09, "structure_from_learned_potential": {"lattice_angstrom": [[9.567, 5.524, 0.0], [-9.567, 5.524, 0.0], [0.0, 0.0, 54.54]], "sites_fractional": [["Ga", 0.0039, 0.5119, 0.5167], ["Ga", 0.1614, 0.8299, 0.5103], ["Ga", 0.0052, 0.9916, 0.5158], ["Ga", 0.1364, 0.3147, 0.5161], ["Ga", 0.3345, 0.6596, 0.5082], ["Ga", 0.3356, 0.1823, 0.515], ["Ga", 0.5202, 0.5026, 0.5151], ["Ga", 0.6719, 0.8484, 0.5151], ["Ga", 0.4801, 0.9872, 0.5149], ["Ga", 0.6773, 0.3183, 0.5155], ["Ga", 0.81, 0.6498, 0.5142], ["Ga", 0.8548, 0.1745, 0.5165], ["N", 0.173, 0.6699, 0.5013], ["N", 0.324, 0.0053, 0.5026], ["N", 0.1633, 0.165, 0.5027], ["N", 0.3324, 0.4876, 0.5079], ["N", 0.4977, 0.8308, 0.5024], ["N", 0.5123, 0.334, 0.5032], ["N", 0.6628, 0.6778, 0.5014], ["N", 0.8437, 0.0033, 0.5031], ["N", 0.6646, 0.1466, 0.5037], ["N", 0.8299, 0.4954, 0.5032], ["N", 0.9879, 0.8164, 0.5026], ["N", 0.9978, 0.3478, 0.5008], ["Ga", 0.1648, 0.6655, 0.4654], ["Ga", 0.3333, 0.002, 0.4664], ["Ga", 0.1659, 0.1658, 0.4671], ["Ga", 0.3329, 0.4957, 0.4666], ["Ga", 0.5023, 0.8354, 0.4662], ["Ga", 0.5024, 0.3328, 0.4671], ["Ga", 0.6669, 0.6689, 0.4662], ["Ga", 0.8352, 0.0013, 0.4674], ["Ga", 0.6675, 0.1642, 0.4676], ["Ga", 0.833, 0.4989, 0.4673], ["Ga", 0.997, 0.8316, 0.4665], ["Ga", 0.9988, 0.3347, 0.4663], ["N", 0.0, 0.5, 0.4551], ["N", 0.1667, 0.8333, 0.4551], ["N", 0.0, 0.0, 0.4551], ["N", 0.1667, 0.3333, 0.4551], ["N", 0.3333, 0.6667, 0.4551], ["N", 0.3333, 0.1667, 0.4551], ["N", 0.5, 0.5, 0.4551], ["N", 0.6667, 0.8333, 0.4551], ["N", 0.5, 0.0, 0.4551], ["N", 0.6667, 0.3333, 0.4551], ["N", 0.8333, 0.6667, 0.4551], ["N", 0.8333, 0.1667, 0.4551], ["Ga", 0.0, 0.5, 0.4192], ["Ga", 0.1667, 0.8333, 0.4192], ["Ga", 0.0, 0.0, 0.4192], ["Ga", 0.1667, 0.3333, 0.4192], ["Ga", 0.3333, 0.6667, 0.4192], ["Ga", 0.3333, 0.1667, 0.4192], ["Ga", 0.5, 0.5, 0.4192], ["Ga", 0.6667, 0.8333, 0.4192], ["Ga", 0.5, 0.0, 0.4192], ["Ga", 0.6667, 0.3333, 0.4192], ["Ga", 0.8333, 0.6667, 0.4192], ["Ga", 0.8333, 0.1667, 0.4192], ["N", 0.1667, 0.6667, 0.4075], ["N", 0.3333, 1.0, 0.4075], ["N", 0.1667, 0.1667, 0.4075], ["N", 0.3333, 0.5, 0.4075], ["N", 0.5, 0.8333, 0.4075], ["N", 0.5, 0.3333, 0.4075], ["N", 0.6667, 0.6667, 0.4075], ["N", 0.8333, 1.0, 0.4075], ["N", 0.6667, 0.1667, 0.4075], ["N", 0.8333, 0.5, 0.4075], ["N", 0.0, 0.8333, 0.4075], ["N", 1.0, 0.3333, 0.4075], ["Ga", 0.1667, 0.6667, 0.3716], ["Ga", 0.3333, 1.0, 0.3716], ["Ga", 0.1667, 0.1667, 0.3716], ["Ga", 0.3333, 0.5, 0.3716], ["Ga", 0.5, 0.8333, 0.3716], ["Ga", 0.5, 0.3333, 0.3716], ["Ga", 0.6667, 0.6667, 0.3716], ["Ga", 0.8333, 1.0, 0.3716], ["Ga", 0.6667, 0.1667, 0.3716], ["Ga", 0.8333, 0.5, 0.3716], ["Ga", 0.0, 0.8333, 0.3716], ["Ga", 1.0, 0.3333, 0.3716], ["N", 0.0, 0.5, 0.3598], ["N", 0.1667, 0.8333, 0.3598], ["N", 0.0, 0.0, 0.3598], ["N", 0.1667, 0.3333, 0.3598], ["N", 0.3333, 0.6667, 0.3598], ["N", 0.3333, 0.1667, 0.3598], ["N", 0.5, 0.5, 0.3598], ["N", 0.6667, 0.8333, 0.3598], ["N", 0.5, 0.0, 0.3598], ["N", 0.6667, 0.3333, 0.3598], ["N", 0.8333, 0.6667, 0.3598], ["N", 0.8333, 0.1667, 0.3598], ["Ga", 0.0, 0.5, 0.324], ["Ga", 0.1667, 0.8333, 0.324], ["Ga", 0.0, 0.0, 0.324], ["Ga", 0.1667, 0.3333, 0.324], ["Ga", 0.3333, 0.6667, 0.324], ["Ga", 0.3333, 0.1667, 0.324], ["Ga", 0.5, 0.5, 0.324], ["Ga", 0.6667, 0.8333, 0.324], ["Ga", 0.5, 0.0, 0.324], ["Ga", 0.6667, 0.3333, 0.324], ["Ga", 0.8333, 0.6667, 0.324], ["Ga", 0.8333, 0.1667, 0.324], ["N", 0.1667, 0.6667, 0.3122], ["N", 0.3333, 1.0, 0.3122], ["N", 0.1667, 0.1667, 0.3122], ["N", 0.3333, 0.5, 0.3122], ["N", 0.5, 0.8333, 0.3122], ["N", 0.5, 0.3333, 0.3122], ["N", 0.6667, 0.6667, 0.3122], ["N", 0.8333, 1.0, 0.3122], ["N", 0.6667, 0.1667, 0.3122], ["N", 0.8333, 0.5, 0.3122], ["N", 0.0, 0.8333, 0.3122], ["N", 1.0, 0.3333, 0.3122], ["H", 0.3333, 1.0, 0.2935], ["H", 0.1667, 0.1667, 0.2935], ["H", 0.3333, 0.5, 0.2935], ["H", 0.5, 0.8333, 0.2935], ["H", 0.6667, 0.6667, 0.2935], ["H", 0.6667, 0.1667, 0.2935], ["H", 0.8333, 0.5, 0.2935], ["H", 0.0, 0.8333, 0.2935], ["H", 1.0, 0.3333, 0.2935], ["Ga", 0.0063, 0.502, 0.0076], ["Ga", 0.1706, 0.8375, 0.0062], ["Ga", 0.0026, 0.0052, 0.9981], ["Ga", 0.1691, 0.3323, 0.0067], ["Ga", 0.346, 0.6658, 0.9969], ["Ga", 0.3349, 0.171, 0.9989], ["Ga", 0.5016, 0.4979, 0.0096], ["Ga", 0.675, 0.8367, 0.9963], ["Ga", 0.5038, 0.0024, 0.9987], ["Ga", 0.6632, 0.337, 0.0002], ["Ga", 0.841, 0.6669, 0.9988], ["Ga", 0.834, 0.1775, 0.9966], ["N", 0.177, 0.6702, 0.01], ["N", 0.3368, 0.0049, 0.0114], ["N", 0.1672, 0.165, 0.0119], ["N", 0.334, 0.5005, 0.013], ["N", 0.5067, 0.8337, 0.0099], ["N", 0.4975, 0.3294, 0.0139], ["N", 0.6723, 0.6675, 0.0102], ["N", 0.836, 0.0074, 0.009], ["N", 0.668, 0.1716, 0.011], ["N", 0.8381, 0.5016, 0.0118], ["N", 0.0012, 0.8362, 0.0112], ["N", 0.0034, 0.3338, 0.0127], ["Ga", 0.1701, 0.6681, 0.0491], ["Ga", 0.3367, 0.0029, 0.0482], ["Ga", 0.1667, 0.1639, 0.0484], ["Ga", 0.3324, 0.5015, 0.0497], ["Ga", 0.5021, 0.8344, 0.0466], ["Ga", 0.4996, 0.3298, 0.0495], ["Ga", 0.6704, 0.671, 0.0483], ["Ga", 0.8332, 0.0013, 0.0463], ["Ga", 0.6671, 0.1667, 0.0471], ["Ga", 0.8311, 0.4998, 0.0486], ["Ga", 0.9987, 0.8343, 0.0482], ["Ga", 0.9979, 0.3301, 0.0495], ["N", 0.0, 0.5, 0.0594], ["N", 0.1667, 0.8333, 0.0594], ["N", 0.0, 0.0, 0.0594], ["N", 0.1667, 0.3333, 0.0594], ["N", 0.3333, 0.6667, 0.0594], ["N", 0.3333, 0.1667, 0.0594], ["N", 0.5, 0.5, 0.0594], ["N", 0.6667, 0.8333, 0.0594], ["N", 0.5, 0.0, 0.0594], ["N", 0.6667, 0.3333, 0.0594], ["N", 0.8333, 0.6667, 0.0594], ["N", 0.8333, 0.1667, 0.0594], ["Ga", 0.0, 0.5, 0.0952], ["Ga", 0.1667, 0.8333, 0.0952], ["Ga", 0.0, 0.0, 0.0952], ["Ga", 0.1667, 0.3333, 0.0952], ["Ga", 0.3333, 0.6667, 0.0952], ["Ga", 0.3333, 0.1667, 0.0952], ["Ga", 0.5, 0.5, 0.0952], ["Ga", 0.6667, 0.8333, 0.0952], ["Ga", 0.5, 0.0, 0.0952], ["Ga", 0.6667, 0.3333, 0.0952], ["Ga", 0.8333, 0.6667, 0.0952], ["Ga", 0.8333, 0.1667, 0.0952], ["N", 0.1667, 0.6667, 0.107], ["N", 0.3333, 1.0, 0.107], ["N", 0.1667, 0.1667, 0.107], ["N", 0.3333, 0.5, 0.107], ["N", 0.5, 0.8333, 0.107], ["N", 0.5, 0.3333, 0.107], ["N", 0.6667, 0.6667, 0.107], ["N", 0.8333, 1.0, 0.107], ["N", 0.6667, 0.1667, 0.107], ["N", 0.8333, 0.5, 0.107], ["N", 0.0, 0.8333, 0.107], ["N", 1.0, 0.3333, 0.107], ["Ga", 0.1667, 0.6667, 0.1429], ["Ga", 0.3333, 1.0, 0.1429], ["Ga", 0.1667, 0.1667, 0.1429], ["Ga", 0.3333, 0.5, 0.1429], ["Ga", 0.5, 0.8333, 0.1429], ["Ga", 0.5, 0.3333, 0.1429], ["Ga", 0.6667, 0.6667, 0.1429], ["Ga", 0.8333, 1.0, 0.1429], ["Ga", 0.6667, 0.1667, 0.1429], ["Ga", 0.8333, 0.5, 0.1429], ["Ga", 0.0, 0.8333, 0.1429], ["Ga", 1.0, 0.3333, 0.1429], ["N", 0.0, 0.5, 0.1546], ["N", 0.1667, 0.8333, 0.1546], ["N", 0.0, 0.0, 0.1546], ["N", 0.1667, 0.3333, 0.1546], ["N", 0.3333, 0.6667, 0.1546], ["N", 0.3333, 0.1667, 0.1546], ["N", 0.5, 0.5, 0.1546], ["N", 0.6667, 0.8333, 0.1546], ["N", 0.5, 0.0, 0.1546], ["N", 0.6667, 0.3333, 0.1546], ["N", 0.8333, 0.6667, 0.1546], ["N", 0.8333, 0.1667, 0.1546], ["Ga", 0.0, 0.5, 0.1905], ["Ga", 0.1667, 0.8333, 0.1905], ["Ga", 0.0, 0.0, 0.1905], ["Ga", 0.1667, 0.3333, 0.1905], ["Ga", 0.3333, 0.6667, 0.1905], ["Ga", 0.3333, 0.1667, 0.1905], ["Ga", 0.5, 0.5, 0.1905], ["Ga", 0.6667, 0.8333, 0.1905], ["Ga", 0.5, 0.0, 0.1905], ["Ga", 0.6667, 0.3333, 0.1905], ["Ga", 0.8333, 0.6667, 0.1905], ["Ga", 0.8333, 0.1667, 0.1905], ["N", 0.1667, 0.6667, 0.2022], ["N", 0.3333, 1.0, 0.2022], ["N", 0.1667, 0.1667, 0.2022], ["N", 0.3333, 0.5, 0.2022], ["N", 0.5, 0.8333, 0.2022], ["N", 0.5, 0.3333, 0.2022], ["N", 0.6667, 0.6667, 0.2022], ["N", 0.8333, 1.0, 0.2022], ["N", 0.6667, 0.1667, 0.2022], ["N", 0.8333, 0.5, 0.2022], ["N", 0.0, 0.8333, 0.2022], ["N", 1.0, 0.3333, 0.2022], ["H", 0.3333, 1.0, 0.2209], ["H", 0.1667, 0.1667, 0.2209], ["H", 0.3333, 0.5, 0.2209], ["H", 0.5, 0.8333, 0.2209], ["H", 0.6667, 0.6667, 0.2209], ["H", 0.6667, 0.1667, 0.2209], ["H", 0.8333, 0.5, 0.2209], ["H", 0.0, 0.8333, 0.2209], ["H", 1.0, 0.3333, 0.2209], ["O", 0.8835, 0.6913, 0.647], ["N", 0.5045, 0.5691, 0.9157], ["O", 0.1247, 0.1321, 0.5966], ["N", 0.0037, 0.2331, 0.5445], ["Ca", 0.2401, 0.9775, 0.7773], ["Y", 0.3525, 0.856, 0.8418], ["Ca", 0.6011, 0.6891, 0.5702], ["Ca", 0.2217, 0.3123, 0.5695], ["O", 0.7659, 0.225, 0.7639], ["O", 0.4145, 0.5636, 0.7955], ["O", 0.6936, 0.8143, 0.9621], ["O", 0.0313, 0.9467, 0.5474], ["O", 0.4264, 0.3847, 0.8451], ["O", 0.4107, 0.0674, 0.8587], ["Ca", 0.7895, 0.5062, 0.9013], ["O", 0.8707, 0.5598, 0.8164], ["Ca", 0.6026, 0.0488, 0.5668], ["Ca", 0.3534, 0.5597, 0.6164], ["N", 0.2728, 0.0418, 0.6411], ["O", 0.5985, 0.3743, 0.6405], ["O", 0.2499, 0.1569, 0.7965], ["O", 0.4574, 0.4608, 0.5933], ["O", 0.9702, 0.5659, 0.6858], ["Ca", 0.0321, 0.6028, 0.8415], ["Ca", 0.8575, 0.1898, 0.9268], ["O", 0.5797, 0.304, 0.8037], ["O", 0.1618, 0.7894, 0.869], ["Ca", 0.5591, 0.1092, 0.7822], ["Ca", 0.6521, 0.8908, 0.6177], ["Ca", 0.3859, 0.5709, 0.8341], ["Y", 0.1667, 0.7602, 0.909], ["O", 0.2329, 0.6572, 0.7407], ["O", 0.6664, 0.5633, 0.5429], ["Ca", 0.5344, 0.7432, 0.68], ["O", 0.4528, 0.7857, 0.595], ["O", 0.0232, 0.0091, 0.9643], ["Ca", 0.2561, 0.7239, 0.5692], ["N", 0.4136, 0.0623, 0.7484], ["O", 0.6796, 0.8887, 0.5486], ["Ca", 0.3552, 0.8752, 0.7212], ["Ca", 0.2774, 0.5157, 0.9293], ["O", 0.8572, 0.6653, 0.9648], ["N", 0.3891, 0.1698, 0.9085], ["O", 0.8004, 0.4415, 0.5928], ["O", 0.37, 0.6317, 0.9651], ["O", 0.635, 0.5961, 0.6881], ["O", 0.2238, 0.6475, 0.8234], ["O", 0.6493, 0.3902, 0.9688], ["Ca", 0.546, 0.7936, 0.8915], ["O", 0.3147, 0.5629, 0.6878], ["O", 0.0786, 0.9146, 0.9169], ["N", 0.5727, 0.9871, 0.6951], ["O", 0.1291, 0.4174, 0.5949], ["Ca", 0.0651, 0.4268, 0.677], ["O", 0.1595, 0.3872, 0.7662], ["Ca", 0.2209, 0.021, 0.8808], ["Y", 0.1519, 0.1049, 0.6692], ["Ca", 0.2443, 0.0193, 0.5661], ["Ca", 0.5245, 0.1951, 0.9465], ["N", 0.243, 0.9823, 0.6936], ["O", 0.3988, 0.9316, 0.5462], ["Y", 0.7032, 0.2594, 0.6193], ["Ca", 0.6493, 0.1897, 0.7251], ["Y", 0.1999, 0.1416, 0.9356], ["O", 0.4946, 0.0043, 0.9657], ["O", 0.8966, 0.2928, 0.6474], ["Ca", 0.6891, 0.6084, 0.6232], ["Y", 0.2504, 0.4617, 0.7248], ["Y", 0.3497, 0.187, 0.7209], ["N", 0.6329, 0.5901, 0.9119], ["O", 0.791, 0.7966, 0.5954], ["N", 0.1623, 0.8295, 0.5936], ["N", 0.488, 0.1512, 0.5966], ["O", 0.8085, 0.5116, 0.7441], ["O", 0.6473, 0.0133, 0.9081], ["O", 0.3423, 0.202, 0.9661], ["O", 0.0157, 0.3593, 0.717], ["O", 0.664, 0.3726, 0.8711], ["Ca", 0.5135, 0.8494, 0.9448], ["O", 0.998, 0.5718, 0.9195], ["Ca", 0.6272, 0.5071, 0.7261], ["Y", 0.4625, 0.0864, 0.6731], ["O", 0.4855, 0.7799, 0.8538], ["Ca", 0.9034, 0.0145, 0.5688], ["Ca", 0.0882, 0.7777, 0.6685], ["O", 0.1211, 0.2762, 0.9247], ["Ca", 0.0275, 0.9098, 0.6182], ["N", 0.549, 0.2851, 0.6977], ["Ca", 0.5941, 0.5622, 0.9553], ["Ca", 0.9376, 0.6741, 0.575], ["Ca", 0.0027, 0.5575, 0.7262], ["Ca", 0.5814, 0.3558, 0.5687], ["Y", 0.0264, 0.2332, 0.6215], ["O", 0.5874, 0.0402, 0.6393], ["N", 0.4016, 0.3973, 0.7399], ["Ca", 0.666, 0.4674, 0.834], ["O", 0.5489, 0.6912, 0.6397], ["Y", 0.7526, 0.5059, 0.6721], ["Y", 0.9314, 0.3679, 0.57], ["O", 0.2463, 0.3224, 0.6422], ["Y", 0.8913, 0.8356, 0.9424], ["Y", 0.5748, 0.1624, 0.8901], ["Y", 0.3957, 0.1852, 0.8252], ["Ca", 0.4664, 0.3867, 0.886], ["Ca", 0.2538, 0.6101, 0.7815], ["O", 0.8585, 0.2519, 0.9659], ["Y", 0.3772, 0.2491, 0.6194], ["Ca", 0.4122, 0.4271, 0.6751], ["O", 0.7078, 0.2761, 0.5477], ["N", 0.0357, 0.5734, 0.5495], ["Ca", 0.8604, 0.4526, 0.9527], ["O", 0.2215, 0.2619, 0.6973], ["O", 0.3522, 0.2346, 0.5477], ["O", 0.953, 0.0485, 0.6485], ["O", 0.3746, 0.9789, 0.8082], ["Y", 0.3388, 0.366, 0.7782], ["Ca", 0.7689, 0.0857, 0.6671], ["Y", 0.3678, 0.9452, 0.6154], ["Ca", 0.9571, 0.2362, 0.7514], ["O", 0.7275, 0.3034, 0.9202], ["O", 0.3458, 0.7373, 0.9143], ["O", 0.8122, 0.1482, 0.5955], ["Ca", 0.7882, 0.4317, 0.7813]]}, "structure_after_r2scan": {"lattice_angstrom": [[9.567, 5.524, 0.0], [-9.567, 5.524, 0.0], [0.0, 0.0, 54.54]], "sites_fractional": [["Ga", 0.0057, 0.5151, 0.5172], ["Ga", 0.1635, 0.8319, 0.5108], ["Ga", 0.0057, 0.993, 0.5161], ["Ga", 0.1378, 0.3167, 0.5165], ["Ga", 0.3353, 0.6626, 0.5109], ["Ga", 0.3366, 0.1844, 0.5154], ["Ga", 0.5215, 0.5051, 0.5157], ["Ga", 0.6724, 0.85, 0.5156], ["Ga", 0.4818, 0.9898, 0.5153], ["Ga", 0.6782, 0.3206, 0.5161], ["Ga", 0.8126, 0.653, 0.5143], ["Ga", 0.8566, 0.177, 0.5168], ["N", 0.174, 0.6718, 0.5015], ["N", 0.3259, 0.0077, 0.5027], ["N", 0.1639, 0.1663, 0.5029], ["N", 0.3333, 0.4893, 0.5073], ["N", 0.4986, 0.833, 0.5027], ["N", 0.5135, 0.3362, 0.5034], ["N", 0.6648, 0.6796, 0.5016], ["N", 0.8444, 0.0051, 0.5033], ["N", 0.6661, 0.1497, 0.504], ["N", 0.8308, 0.4974, 0.5034], ["N", 0.99, 0.8191, 0.5027], ["N", 0.9993, 0.3496, 0.501], ["Ga", 0.1657, 0.6656, 0.4659], ["Ga", 0.3334, 0.0023, 0.4667], ["Ga", 0.166, 0.1662, 0.4674], ["Ga", 0.3328, 0.4962, 0.4675], ["Ga", 0.5016, 0.8347, 0.4667], ["Ga", 0.5026, 0.3334, 0.4675], ["Ga", 0.6667, 0.6691, 0.4665], ["Ga", 0.8352, 0.0015, 0.4676], ["Ga", 0.6676, 0.1643, 0.4679], ["Ga", 0.8332, 0.4991, 0.4675], ["Ga", 0.9972, 0.8317, 0.4667], ["Ga", 0.9992, 0.3352, 0.4666], ["N", 0.0, 0.5, 0.4551], ["N", 0.1667, 0.8333, 0.4551], ["N", 0.0, 0.0, 0.4551], ["N", 0.1667, 0.3333, 0.4551], ["N", 0.3333, 0.6667, 0.4551], ["N", 0.3333, 0.1667, 0.4551], ["N", 0.5, 0.5, 0.4551], ["N", 0.6667, 0.8333, 0.4551], ["N", 0.5, 0.0, 0.4551], ["N", 0.6667, 0.3333, 0.4551], ["N", 0.8333, 0.6667, 0.4551], ["N", 0.8333, 0.1667, 0.4551], ["Ga", 0.0, 0.5, 0.4192], ["Ga", 0.1667, 0.8333, 0.4192], ["Ga", 0.0, 0.0, 0.4192], ["Ga", 0.1667, 0.3333, 0.4192], ["Ga", 0.3333, 0.6667, 0.4192], ["Ga", 0.3333, 0.1667, 0.4192], ["Ga", 0.5, 0.5, 0.4192], ["Ga", 0.6667, 0.8333, 0.4192], ["Ga", 0.5, 0.0, 0.4192], ["Ga", 0.6667, 0.3333, 0.4192], ["Ga", 0.8333, 0.6667, 0.4192], ["Ga", 0.8333, 0.1667, 0.4192], ["N", 0.1667, 0.6667, 0.4075], ["N", 0.3333, 1.0, 0.4075], ["N", 0.1667, 0.1667, 0.4075], ["N", 0.3333, 0.5, 0.4075], ["N", 0.5, 0.8333, 0.4075], ["N", 0.5, 0.3333, 0.4075], ["N", 0.6667, 0.6667, 0.4075], ["N", 0.8333, 1.0, 0.4075], ["N", 0.6667, 0.1667, 0.4075], ["N", 0.8333, 0.5, 0.4075], ["N", 0.0, 0.8333, 0.4075], ["N", 1.0, 0.3333, 0.4075], ["Ga", 0.1667, 0.6667, 0.3716], ["Ga", 0.3333, 1.0, 0.3716], ["Ga", 0.1667, 0.1667, 0.3716], ["Ga", 0.3333, 0.5, 0.3716], ["Ga", 0.5, 0.8333, 0.3716], ["Ga", 0.5, 0.3333, 0.3716], ["Ga", 0.6667, 0.6667, 0.3716], ["Ga", 0.8333, 1.0, 0.3716], ["Ga", 0.6667, 0.1667, 0.3716], ["Ga", 0.8333, 0.5, 0.3716], ["Ga", 0.0, 0.8333, 0.3716], ["Ga", 1.0, 0.3333, 0.3716], ["N", 0.0, 0.5, 0.3598], ["N", 0.1667, 0.8333, 0.3598], ["N", 0.0, 0.0, 0.3598], ["N", 0.1667, 0.3333, 0.3598], ["N", 0.3333, 0.6667, 0.3598], ["N", 0.3333, 0.1667, 0.3598], ["N", 0.5, 0.5, 0.3598], ["N", 0.6667, 0.8333, 0.3598], ["N", 0.5, 0.0, 0.3598], ["N", 0.6667, 0.3333, 0.3598], ["N", 0.8333, 0.6667, 0.3598], ["N", 0.8333, 0.1667, 0.3598], ["Ga", 0.0, 0.5, 0.324], ["Ga", 0.1667, 0.8333, 0.324], ["Ga", 0.0, 0.0, 0.324], ["Ga", 0.1667, 0.3333, 0.324], ["Ga", 0.3333, 0.6667, 0.324], ["Ga", 0.3333, 0.1667, 0.324], ["Ga", 0.5, 0.5, 0.324], ["Ga", 0.6667, 0.8333, 0.324], ["Ga", 0.5, 0.0, 0.324], ["Ga", 0.6667, 0.3333, 0.324], ["Ga", 0.8333, 0.6667, 0.324], ["Ga", 0.8333, 0.1667, 0.324], ["N", 0.1667, 0.6667, 0.3122], ["N", 0.3333, 1.0, 0.3122], ["N", 0.1667, 0.1667, 0.3122], ["N", 0.3333, 0.5, 0.3122], ["N", 0.5, 0.8333, 0.3122], ["N", 0.5, 0.3333, 0.3122], ["N", 0.6667, 0.6667, 0.3122], ["N", 0.8333, 1.0, 0.3122], ["N", 0.6667, 0.1667, 0.3122], ["N", 0.8333, 0.5, 0.3122], ["N", 0.0, 0.8333, 0.3122], ["N", 1.0, 0.3333, 0.3122], ["H", 0.3333, 1.0, 0.2935], ["H", 0.1667, 0.1667, 0.2935], ["H", 0.3333, 0.5, 0.2935], ["H", 0.5, 0.8333, 0.2935], ["H", 0.6667, 0.6667, 0.2935], ["H", 0.6667, 0.1667, 0.2935], ["H", 0.8333, 0.5, 0.2935], ["H", 0.0, 0.8333, 0.2935], ["H", 1.0, 0.3333, 0.2935], ["Ga", 0.0142, 0.5083, 0.9945], ["Ga", 0.1688, 0.8333, 0.0054], ["Ga", 0.9983, 0.0001, 0.998], ["Ga", 0.1623, 0.3303, 0.0063], ["Ga", 0.3399, 0.6626, 0.9976], ["Ga", 0.331, 0.17, 0.9989], ["Ga", 0.4976, 0.4967, 0.0081], ["Ga", 0.6706, 0.8339, 0.9961], ["Ga", 0.4981, 0.9989, 0.9988], ["Ga", 0.6639, 0.3383, 0.0], ["Ga", 0.8363, 0.6592, 0.9984], ["Ga", 0.8311, 0.1756, 0.9966], ["N", 0.1792, 0.6713, 0.0117], ["N", 0.3326, 0.0044, 0.0117], ["N", 0.1628, 0.1629, 0.0118], ["N", 0.3301, 0.4967, 0.0136], ["N", 0.5046, 0.8322, 0.0102], ["N", 0.4942, 0.3289, 0.0136], ["N", 0.6687, 0.6665, 0.0106], ["N", 0.8327, 0.0032, 0.0093], ["N", 0.6626, 0.168, 0.011], ["N", 0.8355, 0.499, 0.0118], ["N", 0.9988, 0.8323, 0.011], ["N", 0.9986, 0.3339, 0.0118], ["Ga", 0.1675, 0.6645, 0.0474], ["Ga", 0.3352, 0.0017, 0.0477], ["Ga", 0.166, 0.1642, 0.0479], ["Ga", 0.3319, 0.501, 0.0494], ["Ga", 0.501, 0.8334, 0.0462], ["Ga", 0.5001, 0.3305, 0.0488], ["Ga", 0.6704, 0.6703, 0.0475], ["Ga", 0.8327, 0.0015, 0.0458], ["Ga", 0.6666, 0.1668, 0.0467], ["Ga", 0.8343, 0.4998, 0.0467], ["Ga", 0.9983, 0.833, 0.0475], ["Ga", 0.9966, 0.3334, 0.0474], ["N", 0.0, 0.5, 0.0594], ["N", 0.1667, 0.8333, 0.0594], ["N", 0.0, 0.0, 0.0594], ["N", 0.1667, 0.3333, 0.0594], ["N", 0.3333, 0.6667, 0.0594], ["N", 0.3333, 0.1667, 0.0594], ["N", 0.5, 0.5, 0.0594], ["N", 0.6667, 0.8333, 0.0594], ["N", 0.5, 0.0, 0.0594], ["N", 0.6667, 0.3333, 0.0594], ["N", 0.8333, 0.6667, 0.0594], ["N", 0.8333, 0.1667, 0.0594], ["Ga", 0.0, 0.5, 0.0952], ["Ga", 0.1667, 0.8333, 0.0952], ["Ga", 0.0, 0.0, 0.0952], ["Ga", 0.1667, 0.3333, 0.0952], ["Ga", 0.3333, 0.6667, 0.0952], ["Ga", 0.3333, 0.1667, 0.0952], ["Ga", 0.5, 0.5, 0.0952], ["Ga", 0.6667, 0.8333, 0.0952], ["Ga", 0.5, 0.0, 0.0952], ["Ga", 0.6667, 0.3333, 0.0952], ["Ga", 0.8333, 0.6667, 0.0952], ["Ga", 0.8333, 0.1667, 0.0952], ["N", 0.1667, 0.6667, 0.107], ["N", 0.3333, 1.0, 0.107], ["N", 0.1667, 0.1667, 0.107], ["N", 0.3333, 0.5, 0.107], ["N", 0.5, 0.8333, 0.107], ["N", 0.5, 0.3333, 0.107], ["N", 0.6667, 0.6667, 0.107], ["N", 0.8333, 1.0, 0.107], ["N", 0.6667, 0.1667, 0.107], ["N", 0.8333, 0.5, 0.107], ["N", 0.0, 0.8333, 0.107], ["N", 1.0, 0.3333, 0.107], ["Ga", 0.1667, 0.6667, 0.1429], ["Ga", 0.3333, 1.0, 0.1429], ["Ga", 0.1667, 0.1667, 0.1429], ["Ga", 0.3333, 0.5, 0.1429], ["Ga", 0.5, 0.8333, 0.1429], ["Ga", 0.5, 0.3333, 0.1429], ["Ga", 0.6667, 0.6667, 0.1429], ["Ga", 0.8333, 1.0, 0.1429], ["Ga", 0.6667, 0.1667, 0.1429], ["Ga", 0.8333, 0.5, 0.1429], ["Ga", 0.0, 0.8333, 0.1429], ["Ga", 1.0, 0.3333, 0.1429], ["N", 0.0, 0.5, 0.1546], ["N", 0.1667, 0.8333, 0.1546], ["N", 0.0, 0.0, 0.1546], ["N", 0.1667, 0.3333, 0.1546], ["N", 0.3333, 0.6667, 0.1546], ["N", 0.3333, 0.1667, 0.1546], ["N", 0.5, 0.5, 0.1546], ["N", 0.6667, 0.8333, 0.1546], ["N", 0.5, 0.0, 0.1546], ["N", 0.6667, 0.3333, 0.1546], ["N", 0.8333, 0.6667, 0.1546], ["N", 0.8333, 0.1667, 0.1546], ["Ga", 0.0, 0.5, 0.1905], ["Ga", 0.1667, 0.8333, 0.1905], ["Ga", 0.0, 0.0, 0.1905], ["Ga", 0.1667, 0.3333, 0.1905], ["Ga", 0.3333, 0.6667, 0.1905], ["Ga", 0.3333, 0.1667, 0.1905], ["Ga", 0.5, 0.5, 0.1905], ["Ga", 0.6667, 0.8333, 0.1905], ["Ga", 0.5, 0.0, 0.1905], ["Ga", 0.6667, 0.3333, 0.1905], ["Ga", 0.8333, 0.6667, 0.1905], ["Ga", 0.8333, 0.1667, 0.1905], ["N", 0.1667, 0.6667, 0.2022], ["N", 0.3333, 1.0, 0.2022], ["N", 0.1667, 0.1667, 0.2022], ["N", 0.3333, 0.5, 0.2022], ["N", 0.5, 0.8333, 0.2022], ["N", 0.5, 0.3333, 0.2022], ["N", 0.6667, 0.6667, 0.2022], ["N", 0.8333, 1.0, 0.2022], ["N", 0.6667, 0.1667, 0.2022], ["N", 0.8333, 0.5, 0.2022], ["N", 0.0, 0.8333, 0.2022], ["N", 1.0, 0.3333, 0.2022], ["H", 0.3333, 1.0, 0.2209], ["H", 0.1667, 0.1667, 0.2209], ["H", 0.3333, 0.5, 0.2209], ["H", 0.5, 0.8333, 0.2209], ["H", 0.6667, 0.6667, 0.2209], ["H", 0.6667, 0.1667, 0.2209], ["H", 0.8333, 0.5, 0.2209], ["H", 0.0, 0.8333, 0.2209], ["H", 1.0, 0.3333, 0.2209], ["O", 0.8706, 0.684, 0.6505], ["N", 0.4759, 0.5511, 0.9165], ["O", 0.1129, 0.1307, 0.5965], ["N", 0.0032, 0.2357, 0.5447], ["Ca", 0.2203, 0.953, 0.7774], ["Y", 0.3237, 0.8266, 0.8424], ["Ca", 0.6025, 0.6917, 0.5711], ["Ca", 0.2211, 0.3168, 0.5706], ["O", 0.7485, 0.2148, 0.7651], ["O", 0.3898, 0.5354, 0.7978], ["O", 0.683, 0.8129, 0.9621], ["O", 0.0291, 0.9485, 0.5477], ["O", 0.3879, 0.3492, 0.8463], ["O", 0.383, 0.0374, 0.859], ["Ca", 0.7539, 0.4809, 0.9011], ["O", 0.838, 0.5306, 0.8191], ["Ca", 0.599, 0.0492, 0.5682], ["Ca", 0.3495, 0.5586, 0.6173], ["N", 0.2778, 0.0538, 0.6421], ["O", 0.5982, 0.3773, 0.6411], ["O", 0.2242, 0.128, 0.7967], ["O", 0.4567, 0.4636, 0.594], ["O", 0.9499, 0.5497, 0.6888], ["Ca", 0.0024, 0.5761, 0.8435], ["Ca", 0.8258, 0.1608, 0.9263], ["O", 0.5495, 0.2814, 0.8045], ["O", 0.1372, 0.7673, 0.8692], ["Ca", 0.5395, 0.0911, 0.7833], ["Ca", 0.6479, 0.8918, 0.6194], ["Ca", 0.3467, 0.5349, 0.8361], ["Y", 0.1395, 0.7395, 0.9095], ["O", 0.2126, 0.6387, 0.7427], ["O", 0.6625, 0.5642, 0.5434], ["Ca", 0.5247, 0.7368, 0.6821], ["O", 0.4546, 0.7976, 0.5958], ["O", 0.0101, 0.9931, 0.9645], ["Ca", 0.2565, 0.729, 0.5702], ["N", 0.3999, 0.0472, 0.7489], ["O", 0.6809, 0.8901, 0.549], ["Ca", 0.3377, 0.8566, 0.7224], ["Ca", 0.2576, 0.4974, 0.9314], ["O", 0.835, 0.656, 0.9644], ["N", 0.3659, 0.1466, 0.9089], ["O", 0.8006, 0.4439, 0.5934], ["O", 0.3692, 0.6195, 0.9667], ["O", 0.6172, 0.5844, 0.6905], ["O", 0.1906, 0.6155, 0.8244], ["O", 0.6379, 0.3765, 0.9684], ["Ca", 0.5139, 0.7571, 0.8928], ["O", 0.3004, 0.5568, 0.6904], ["O", 0.0594, 0.8991, 0.917], ["N", 0.5614, 0.9727, 0.6961], ["O", 0.1271, 0.42, 0.5954], ["Ca", 0.051, 0.4203, 0.6792], ["O", 0.1435, 0.364, 0.7672], ["Ca", 0.1956, 0.0001, 0.8812], ["Y", 0.145, 0.091, 0.6709], ["Ca", 0.2408, 0.0248, 0.5674], ["Ca", 0.5074, 0.1802, 0.9468], ["N", 0.2299, 0.9705, 0.6945], ["O", 0.399, 0.9347, 0.5465], ["Y", 0.7054, 0.2634, 0.6203], ["Ca", 0.6335, 0.1652, 0.7262], ["Y", 0.1826, 0.1244, 0.9359], ["O", 0.4679, 0.9849, 0.9662], ["O", 0.8916, 0.2913, 0.6482], ["Ca", 0.6888, 0.6132, 0.6256], ["Y", 0.2341, 0.4423, 0.7269], ["Y", 0.3442, 0.1777, 0.722], ["N", 0.6085, 0.571, 0.9116], ["O", 0.791, 0.7979, 0.5968], ["N", 0.1611, 0.8354, 0.5945], ["N", 0.4868, 0.1559, 0.5973], ["O", 0.7996, 0.5196, 0.7478], ["O", 0.6182, 0.9829, 0.9085], ["O", 0.3299, 0.1995, 0.9663], ["O", 0.9972, 0.3393, 0.7188], ["O", 0.63, 0.343, 0.8711], ["Ca", 0.4935, 0.8334, 0.9448], ["O", 0.9641, 0.5539, 0.9168], ["Ca", 0.6155, 0.5019, 0.7288], ["Y", 0.4523, 0.0737, 0.6744], ["O", 0.4491, 0.7433, 0.8549], ["Ca", 0.9037, 0.0187, 0.5698], ["Ca", 0.0651, 0.7577, 0.6713], ["O", 0.103, 0.2559, 0.9244], ["Ca", 0.0271, 0.9172, 0.6189], ["N", 0.5462, 0.274, 0.6986], ["Ca", 0.5768, 0.5502, 0.9541], ["Ca", 0.9371, 0.677, 0.5763], ["Ca", 0.982, 0.5371, 0.7292], ["Ca", 0.5809, 0.3589, 0.5695], ["Y", 0.0278, 0.2373, 0.6227], ["O", 0.5855, 0.0439, 0.6403], ["N", 0.3889, 0.382, 0.7415], ["Ca", 0.6322, 0.4441, 0.8355], ["O", 0.5421, 0.6916, 0.6414], ["Y", 0.7304, 0.4874, 0.675], ["Y", 0.9312, 0.371, 0.5709], ["O", 0.2474, 0.3363, 0.6414], ["Y", 0.8709, 0.8229, 0.9419], ["Y", 0.5462, 0.136, 0.8903], ["Y", 0.3669, 0.1564, 0.8262], ["Ca", 0.4372, 0.3654, 0.8879], ["Ca", 0.2327, 0.5845, 0.7833], ["O", 0.8285, 0.218, 0.9647], ["Y", 0.3851, 0.2598, 0.6212], ["Ca", 0.3931, 0.4248, 0.6762], ["O", 0.7067, 0.2786, 0.5483], ["N", 0.0353, 0.5771, 0.5499], ["Ca", 0.8464, 0.4346, 0.9511], ["O", 0.2152, 0.2532, 0.6978], ["O", 0.3511, 0.2378, 0.5481], ["O", 0.9515, 0.0493, 0.6488], ["O", 0.3517, 0.9529, 0.8084], ["Y", 0.3228, 0.3421, 0.7797], ["Ca", 0.7641, 0.0843, 0.668], ["Y", 0.3664, 0.9522, 0.6166], ["Ca", 0.9372, 0.2179, 0.7535], ["O", 0.7018, 0.2764, 0.9195], ["O", 0.3155, 0.7137, 0.9158], ["O", 0.8103, 0.1543, 0.596], ["Ca", 0.7631, 0.4167, 0.7833]]}, "definitions": "The barrier for holes is the channel's valence edge less the insulator's, and that for electrons is the insulator's conduction edge less the channel's. By our own rule, the glass's valence edge passes over one filled level for every 20 anions, which in oxides usually puts it 0.2 to 0.7 eV under the highest, and with nitrogen can put it further. Its conduction edge passes over up to as many empty levels that are spread over fewer than ten atoms.", "run_times": ["r²SCAN and HSE06 on the channel's crystal (4 atoms): 11 s on 16 vCPUs (Intel Xeon).", "melt, quench and vibrations of the glass with PET-MAD, 6 runs (108 atoms): 2,046 to 4,787 s each on 4 vCPUs (AMD EPYC).", "r²SCAN relaxation of the glass in the DFT code, 6 runs (108 atoms): 193 to 735 s each on 16 vCPUs (Intel Xeon).", "levels of the glass in the DFT code, once with HSE06 and twice with dielectric-dependent PBE0, 6 runs (108 atoms): 384 to 557 s each on 16 vCPUs (Intel Xeon).", "melt and quench of the insulator on the channel with PET-MAD, 10 runs (291 atoms): 634 to 2,072 s each on 16 vCPUs (AMD EPYC, Intel Xeon).", "r²SCAN relaxation of the stack in the DFT code, 10 runs (381 atoms): 616 to 2,050 s each on 16 vCPUs (AMD EPYC, Intel Xeon)."]}